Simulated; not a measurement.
{"formula": "MoO2", "space_group": "Pnma", "property": "Bader charges", "method": {"name": "r²SCAN+U (U = 2.7 eV on Mo), with Bader's analysis of the density", "program": "our DFT code", "known_error": "In our tests on over 100 crystals, our DFT code's and VASP's mean charges of an element differed by 0.01 e in the median, and by about 0.3 e at most, in perchlorates, where our DFT code's match a calculation with all the electrons."}, "notes": ["A Bader charge is not an oxidation state: in a salt it's usually smaller, and in an alloy it also counts how the atoms share the space.", "Our own script averages the atoms' charges, and gives any maximum of the density on a bond between two like atoms of a non-metal or metalloid to those atoms.", "Electrons between the atoms, as in an electride, count as an atom's unless the density has a maximum there.", "The remaining notes are on the crystal's structure and ground state.", "r²SCAN+U can choose the wrong magnetic order, or give one to a crystal that really has none."], "caution": "The crystal's structure or ground state is in some doubt; see the notes after the results.", "structure": {"cell": {"a": 10.404, "b": 8.872, "c": 4.645}, "sites": [["Mo", "4c", 0.092, 0.25, 0.0124], ["Mo", "8d", 0.1373, 0.5741, 0.4937], ["O", "4c", 0.2688, 0.25, 0.1882], ["O", "4c", 0.4416, 0.25, 0.7582], ["O", "8d", 0.0298, 0.0893, 0.2817], ["O", "8d", 0.1944, 0.0769, 0.7874]], "relaxed_in": "r²SCAN+U (U = 2.7 eV on Mo)", "starting_structure": "a calculated one from the Materials Cloud three-dimensional crystals database, as copied in the data set Massive Atomic Diversity"}, "values": {"mean_charges_e": {"Mo": 2.35, "O": -1.18}, "mean_basin_volumes_Å3": {"Mo": 10.9, "O": 12.4}}, "ground_state": {"method": "r²SCAN+U", "program": "our DFT code", "energy_above_hull_meV_per_atom": 83, "magnetic_order": "ferromagnetic"}, "notes_on_the_results": {"notes": ["The remaining notes are on the crystal's structure and ground state.", "The crystal's relaxation moved far from the starting structure.", "The crystal lies 83 meV per atom above another structure of this formula, one from the Materials Project in space group P4_2/mnm.", "A U works against bonds between atoms of Mo or W, and favours moments in their place. In this crystal, atoms of Mo or W have moments, and their polyhedra share edges or faces. Not all such neighbours really bond. But if these do, their moments, their couplings and the gap may be false, and a form with shorter bonds may be more stable. An oxide may also seem much more stable than it is: of 36 with such moments, the U lowered the energy above the hull in 28, and by over 100 meV per atom in 11.", "The crystal comes out as a metal with its U, which suits insulators: a U favours moments, and an order of charges or orbitals that would open a gap can be missed."]}, "run_times": {"this_property": ["Our DFT code, r²SCAN+U single point with Bader charges (36 atoms, 216 k-points, spin-polarised): 2.4 min on 16 vCPUs (Intel Xeon)."]}}